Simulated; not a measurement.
{"formula": "FeSeS", "space_group": "P2_1/c", "property": "band gap under pressure", "method": {"name": "r²SCAN, from cells of slightly less and more volume with the shape and atoms relaxed, at 0 K", "program": "dft", "known_error": "In our tests of r²SCAN on nine mostly stiff crystals without moments, the gap's dE/d ln V was on average 1.0 eV from the measured one and its dE/dP 7 meV per GPa, though a soft crystal's error per GPa can be many times that."}, "values": {"gap_slope_with_pressure_meV_per_GPa": 7.5, "gap_slope_with_log_volume_eV": -1.03, "least_direct_gap_slope_with_log_volume_eV": -1.63, "hydrostatic_bulk_modulus_GPa": 138}, "structure": {"cell": {"a": 5.785, "b": 5.581, "c": 5.777, "beta": 105.93}, "sites": [["Fe", "4e", 0.2378, 0.0094, 0.2445], ["Se", "4e", 0.3505, 0.627, 0.148], ["S", "4e", 0.1416, 0.1267, 0.856]], "relaxed_in": "r²SCAN", "starting_structure": "a calculated one from the Alexandria database"}, "ground_state": {"method": "r²SCAN", "program": "dft", "energy_above_hull_meV_per_atom": 27, "band_gap_eV": 1.04, "magnetic_order": "none"}, "notes_on_the_results": {"notes": ["With 2% less and more volume (steps of 0.02 in ln V), and the shape and atoms relaxed, the pressure changes by +2.89 and −2.63 GPa, which is a bulk modulus of 138 GPa. Each 1% of volume changes a by 0.34%, b by 0.31% and c by 0.34%, and the angles too.", "The r²SCAN gap changes by +21 meV when squeezed and by −21 meV when stretched, so dE/d ln V is −1.03 eV and dE/dP is 7.5 meV per GPa.", "The least direct gap changes by +33 meV when squeezed and by −32 meV when stretched, so its dE/d ln V is −1.63 eV and its dE/dP is 11.8 meV per GPa.", "The remaining notes are on the crystal's structure and ground state.", "At its size, the gap in r²SCAN is typically 20 to 40% too narrow, by our tests, and can be under half the real one."]}, "run_times": {"this_property": ["r²SCAN relaxation in a fixed cell, 7 runs (12 atoms, 240 k-points): from 12 s (2 steps) to 42 s (4 steps) on 16 vCPUs, summing to 2.5 min.", "r²SCAN single point with band energies, 3 runs (12 atoms, 48 k-points): from 15 s (bands at 74 k-points) to 15 s (bands at 57 k-points) on 4 vCPUs (AMD EPYC), summing to 45 s.", "Together these used 44 vCPU-minutes."]}}